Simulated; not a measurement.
{"material": "amorphous La₄₀Si₃₅Al₂₅ oxide", "family": "silicate, aluminate and oxynitride glasses", "design": {"Al": 25, "Mg": 0, "Sr": 0, "La": 40, "Y": 0, "Sc": 0, "Ta": 0, "Ti": 0, "nitrogen": 0}, "nominal_atomic_percent": {"La": 14.95, "Si": 13.08, "Al": 9.35, "O": 62.62}, "method": "A learned potential (a NEP fitted to r²SCAN) cooled 16 melts of about 400 atoms from 3550 K at 7 K/ps in LAMMPS. Anions were kept from pairing in the melts, and any percentage of N in the name is of the anions. The densities and neighbours are the potential's, at 300 K, over the 16 that stayed amorphous. The mean coordination counts the anions around a cation, which lie within 2.4 Å of Al, 3.2 Å of La and 2.1 Å of Si. The neighbours are counted in the same way. The rest are means over small cells, which the potential quenched faster. r²SCAN in the DFT code relaxed the atoms without spin, in a cell whose volume the potential had set, and HSE06 was run on the result. A gap lies between a cell's highest filled and lowest empty levels at Γ, so tail and defect states count. The formation energy is from the elements' crystals and O₂ and N₂ molecules, with no correction. The quench is many orders of magnitude faster than any real melt's, and the glass has no hydrogen or pores, so a deposited film may be denser or lighter. This composition may crystallise or unmix when it is really melted.", "check_against_measurements": {"summary": "This method's density was compared with 56 measurements on bulk silicate, aluminate and oxynitride glasses, of which 23 were new after the potential's last refit. It was 4% low on average and 11% low at worst, in the only glass with Ta, and a change between two glasses was off by 3.7% (root mean square). Only one glass had Ti, and every one with nitrogen also had Mg, Sr, Sc, Y or La. The number density is the same quantity over the known mean mass, so it has the same errors. No deposited film was compared, and nor was any gap, formation energy or coordination number.", "properties": {"density": {"bar": "met", "least_change_taken_as_resolved": "8%"}, "number density": {"bar": "met", "least_change_taken_as_resolved": "8%"}}}, "density_g_per_cm3": {"mean": 4.26, "standard_error": 0.012}, "atoms_per_nm3": {"mean": 69.37, "standard_error": 0.181}, "mean_coordination": {"mean": 5.333, "standard_error": 0.012}, "formation_energy_ev_per_atom": {"mean": -3.329, "standard_error": 0.005}, "r2scan_gap_ev": {"mean": 4.488, "standard_error": 0.073}, "hse06_gap_ev": {"mean": 5.597, "standard_error": 0.066}, "each_glass_density_g_per_cm3": [4.268, 4.228, 4.291, 4.219, 4.266, 4.31, 4.215, 4.128, 4.309, 4.3, 4.276, 4.29, 4.292, 4.271, 4.253, 4.245], "neighbours": {"Al": {"O": {"number": 4.154, "distance_angstrom": 1.784}}, "La": {"O": {"number": 7.235, "distance_angstrom": 2.578}}, "Si": {"O": {"number": 4.001, "distance_angstrom": 1.636}}}, "small_cells": {"asked": 6, "relaxed": 6, "with_hse06": 6, "whose_relaxation_ended_early": 0, "with_crystalline_order": 0}, "run_times": ["a learned potential's quench at 7 K/ps in LAMMPS, 4 melts to a run, 4 runs (399 to 401 atoms): 2,427 to 2,441 s each on 4 vCPUs (AMD EPYC).", "a learned potential's quench of 6 small cells in LAMMPS (80 atoms): 325 s on 4 vCPUs (AMD EPYC).", "r²SCAN relaxation, 6 runs (80 to 83 atoms): 34 to 70 s each on 16 vCPUs (AMD EPYC, Intel Xeon).", "r²SCAN single point, 6 runs (80 to 83 atoms): 8 to 20 s each on 16 vCPUs (Intel Xeon).", "HSE06 single point, 6 runs (80 to 83 atoms): 17 to 44 s each on 16 vCPUs (Intel Xeon)."]}